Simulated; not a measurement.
{"formula": "Ca3AgAu4", "space_group": "P4/mmm", "property": "orbital make-up of the electronic states", "method": {"name": "r²SCAN, with Löwdin's projections of the states", "program": "our DFT code", "known_error": "In our tests on 61 crystals, our DFT code and VASP agreed within 0.05 eV on a centre and 1 point on a share nine times in ten, but another choice of orbitals often changes a share by 10 to 60% of itself, and typically moves a centre by 0.1 eV, or by 0.3 for an early metal's d and 0.7 for a metal's p."}, "notes": ["Our DFT code projects the states on free atoms' orbitals, made orthogonal by Löwdin's method, and our own script averages over energy, so counts and shares are approximate.", "A shell's centre is the mean energy of the middle 80% of its filled states, over all its element's atoms, and its marks are the means around their 10% and 90% points. Its count includes its share of the bonds, so a formally empty shell has one too.", "Energies are from the Fermi level, and states are counted down to −12 eV. A shell may have gaps between its marks, so its centre is a mean and needn't be a level. Weight in a distant band can pull a mark far out, and the centre too.", "Densities of states are of both spins, and are converged to about 5%, except beside narrow peaks and in dips. Those at the Fermi level are averaged over about 0.1 eV, so beside a steep edge they take in its tail.", "The empty d shell of Ca is projected on for the shares, and not for the counts.", "The d shell of Ca is wide enough to take in part of the neighbours' states, so its weight at the Fermi level can be too high.", "These states are calculated without spin–orbit coupling, which would split Au 5d."], "caution": "Some of these results are doubtful; see the notes after them.", "structure": {"cell": {"a": 4.966, "c": 7.104}, "sites": [["Ca", "1a", 0, 0, 0], ["Ca", "1b", 0, 0, 0.5], ["Ca", "1c", 0.5, 0.5, 0], ["Ag", "1d", 0.5, 0.5, 0.5], ["Au", "4i", 0, 0.5, 0.2575]], "relaxed_in": "r²SCAN", "starting_structure": "a calculated one from the Alexandria database"}, "values": {"filled_shells": {"Ag 4d": {"electrons_per_atom": 9.9, "centre_eV": -4.56, "lower_mark_eV": -5.6, "upper_mark_eV": -3.4}, "Au 5d": {"electrons_per_atom": 9.8, "centre_eV": -4.65, "lower_mark_eV": -5.5, "upper_mark_eV": -3.7}}, "states_at_the_fermi_level_per_eV_per_atom": 0.38, "mean_states_per_eV_per_atom_in_ranges_from_the_fermi_level": {"−1.5 to 0 eV": 0.24, "−0.3 to 0 eV": 0.35, "0 to 0.3 eV": 0.41, "0 to 1.5 eV": 0.51}, "shares_at_the_fermi_level_percent": {"Ca 3d": 37, "Au 5d": 5, "Ag 4d": 1, "the rest": 58}, "states_at_the_fermi_level_per_eV_per_atom_of_its_element": {"Ca 3d": 0.37, "Ag 4d": 0.019, "Au 5d": 0.037}}, "ground_state": {"method": "r²SCAN", "program": "our DFT code", "energy_above_hull_meV_per_atom": 67, "magnetic_order": "none"}, "notes_on_the_results": {"notes": ["Within 1.5 eV of the Fermi level the density of states, per eV and atom and averaged over about 0.1 eV, is highest (0.59) at +0.45 eV. Within 1.5 eV of the Fermi level it is lowest (0.17) at −1.40 eV.", "The rest of the states lies in shells that aren't named, such as most elements' outer s, or in no orbital, as between the atoms. At the Fermi level it is so large that the named shells are a poor description. Most metals' empty p shells aren't projected on, so their neighbours' counts and shares take in part of that weight."]}, "run_times": {"this_property": ["Our DFT code, r²SCAN single point with density of states, 2 runs (8 atoms, 245 k-points, 1,690-point k-mesh for the density of states): 15 to 16 s each on 16 vCPUs (AMD EPYC).", "Of these, the runs added for the analysis of the shells (methods run: r²SCAN) used 4.0 vCPU-minutes.", "Of these, the runs added for the analysis of the Fermi level (methods run: r²SCAN) used 4.3 vCPU-minutes.", "A calculation may also rest on runs that weren't added for it."]}}